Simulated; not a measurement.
{"formula": "NbIrGa", "space_group": "P-62m", "property": "optical response and colour of a metal", "method": {"name": "r²SCAN", "program": "dft", "known_error": "In our tests on 21 metals, its reflectance near 633 nm missed the measured one by 4 percentage points in the median, but by 19 to 28 in copper, TiN and AuAl₂, and in an earlier test by 38 in VN."}, "notes": ["The spectrum is that of independent particles, without local fields or spin–orbit coupling. The free electrons' damping isn't calculated, but taken as 0.1 eV. The transitions between bands are smeared by 0.1 eV, and their lifetimes, which would smooth peaks and dips, are left out.", "A reflectance is a flat surface's at normal incidence, and the colour is that of its mirror reflection in daylight. They and ε are means over polarisations. The film is free-standing and has that mean ε, and the sunlight is AM1.5G. The sphere is far smaller than the wavelength, and a value for a range is a mean over photon energy.", "The lowest plasmon is taken as the first energy at which ε₁ rises through zero with an ε₂ under 2, or under 5 if that zero is sharp. The strongest peak of energy loss can lie far higher. Over 8 eV ε₁ often grazes zero, so the plasmon can be many eV wide, and another zero could have counted. Its energy hasn't been tested against measurement."], "structure": {"cell": {"a": 7.431, "c": 2.911}, "sites": [["Nb", "3f", 0.3669, 0, 0], ["Ir", "1a", 0, 0, 0], ["Ir", "2d", "1/3", "2/3", 0.5], ["Ga", "3g", 0.7051, 0, 0.5]], "relaxed_in": "r²SCAN", "starting_structure": "a calculated one from the Open Quantum Materials Database"}, "values": {"unscreened_plasma_energy_of_free_electrons_eV": 3.45, "least_unscreened_plasma_energy_over_polarisations_eV": 2.62, "polarisation_of_plasmon_and_onset": "along c", "lowest_plasmon_eV": 14.09, "interband_onset_eV": null, "reflectance_percent": {"450 nm": 57, "550 nm": 56, "633 nm": 55, "650 nm": 55}, "permittivity_at_633_nm": {"ε1": 18, "ε2": 30}, "interband_ε2": {"0.5 eV": 18, "0.75 eV": 23, "1 eV": 14, "1.25 eV": 20, "1.5 eV": 25, "2 eV": 30, "3 eV": 20, "5 eV": 18}, "colour_CIELAB": {"L*": 80, "a*": -1, "b*": 0, "C*": 1}, "sunlight_absorbed_by_an_opaque_piece_percent": 46, "daylight_through_a_10_nm_film_percent": 13, "width_of_hyperbolic_range_eV": 0.0, "absorption_of_a_small_sphere_in_water_um2_per_um3": {"400 to 700 nm": 8.5, "700 to 1350 nm": 2.8}, "mean_interband_ε2_from_800_to_2500_nm": 20}, "ground_state": {"method": "r²SCAN", "program": "dft", "energy_above_hull_meV_per_atom": 0, "magnetic_order": "none"}, "notes_on_the_results": {"notes": ["The free electrons' plasma energy is 3.45 eV (2.6 across c and 4.7 along c). The plasmon is given for light polarised along c, where the crystal conducts best. That polarisation's ε₁ first rises through zero at 0.92 eV, but with an ε₂ of 12 that is too damped to count as a plasmon. The lowest zero that is sharp, or has little loss, is the plasmon at 14.09 eV.", "Up to 8 eV, the mean ε₂ of the transitions between bands has local peaks of 25 at 0.7 eV and 31 at 2.3 eV. For light polarised along c, the ε₂ of the transitions between bands is already over 1 at 0.3 eV, the lowest energy that is looked at, so no onset is given. A clear window, in which it stays under 1 just above the plasmon, is looked for only where the plasmon lies under 5 eV.", "At 633 nm, depending on the polarisation, it reflects 57% across c and 53% along c, a contrast of 4 points.", "The absorption of a small sphere of it in water has no strong, clear peak between 0.5 and 5 eV, but rises to 29 μm² per μm³ by 5 eV. The sphere's plasmon needs ε₁ near −3.5 and a small ε₂.", "From 0.40 eV to 0.91 eV, ε₁ is negative for one polarisation and positive for another, and that is the widest of several such stretches. But to count as hyperbolic it has to be larger in size than ε₂ in both, and no such range is 0.05 eV wide. Within that stretch it comes nearest at 0.55 eV, where ε is 23 + 27i across c and −32 + 31i along c."]}, "run_times": {"this_property": ["r²SCAN single point with independent-particle optics (9 atoms, 540 k-points, 140 bands, k·p interpolation between the k-points): 94 s on 4 vCPUs (AMD EPYC)."]}}